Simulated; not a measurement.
{"formula": "YPt5Si", "space_group": "P4/mmm", "property": "plasma frequency and Fermi velocity", "method": {"name": "r²SCAN", "program": "The DFT code and BoltzTraP2 26.3.1", "known_error": "In our tests on 28 metals, its plasma frequencies missed the measured ones by 13% in the median and were mostly too high, most of all in the magnets Fe and FeSn, at 1.7 and 2.6 times the measured."}, "notes": ["BoltzTraP2 interpolated the bands from 405 irreducible k-points. The sums over the Fermi surface are at 300 K, without spin–orbit coupling. The plasma frequency is Drude's, unscreened. All electrons are taken to have one mean free path λ, which isn't calculated. Correlations that make electrons heavier are left out."], "structure": {"cell": {"a": 4.009, "c": 7.171}, "sites": [["Y", "1a", 0, 0, 0], ["Pt", "1c", 0.5, 0.5, 0], ["Pt", "4i", 0, 0.5, 0.2994], ["Si", "1d", 0.5, 0.5, 0.5]], "relaxed_in": "r²SCAN", "starting_structure": "a calculated one from the Alexandria database"}, "values": {"plasma_frequency_eV": 4.41, "rms_fermi_velocity_1e5_m_per_s": 7.63, "resistivity_times_mean_free_path_1e-16_ohm_m2": 20.3, "lowest_plasma_frequency_eV": 3.43, "highest_plasma_frequency_eV": 4.82, "resistivity_times_mean_free_path_along_best_axis_1e-16_ohm_m2": 16.7, "resistivity_times_mean_free_path_along_worst_axis_1e-16_ohm_m2": 35.7}, "ground_state": {"method": "r²SCAN", "program": "dft", "energy_above_hull_meV_per_atom": 0, "magnetic_order": "none"}, "notes_on_the_results": {"notes": ["The plasma frequency is 4.82 eV in the ab plane and 3.43 along c, with a root mean square of 4.41. On their own k-mesh, these sums have 0.21 states per eV and atom at the Fermi level.", "The resistivity times λ is 16.7 × 10⁻¹⁶ Ω m² in the ab plane and 35.7 along c, with a harmonic mean of 20.3."]}, "run_times": {"this_property": ["r²SCAN single point with band energies, 2 runs (7 atoms, 384 k-points): 16 s (bands at 75 k-points) and 18 s (bands at 175 k-points) on 4 vCPUs (AMD EPYC).", "r²SCAN single point with band energies, 3 runs (7 atoms, 384 k-points): from 10 s (bands at 320 k-points) to 13 s (bands at 405 k-points) on 16 vCPUs (AMD EPYC), summing to 35 s.", "BoltzTraP2, band interpolation and Boltzmann transport, 3 runs (7 atoms, 5 bands): from 12 s (75 irreducible k-points) to 13 s (175 irreducible k-points) on 4 vCPUs (AMD EPYC), summing to 37 s.", "Together these used 14 vCPU-minutes."]}}